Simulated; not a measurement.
{"formula": "LiGaMo2O8", "space_group": "P-1", "property": "effective masses", "method": {"name": "r²SCAN without spin–orbit coupling or phonons, as the bare bands' conductivity masses, averaged over each edge's carriers at 300 K", "program": "The DFT code and BoltzTraP2 26.3.1"}, "notes": ["A carrier's mass is the harmonic mean over directions.", "The distance to the next band is the least at one k-point, among the states within 0.1 eV of the edge.", "A density-of-states mass gives the effective density of states at 300 K, and can lie under the conductivity mass where a band isn't parabolic.", "Coordinates of k are in the reciprocal axes of the conventional cell.", "The remaining notes are on the crystal's structure and ground state.", "In a wide-gap oxide of Ti, V, Nb, Ta, Mo or W, the gap in r²SCAN is typically 0 to 15% below the measured edge of absorption, by our tests."], "caution": "Some of these results are doubtful; see the notes after them.", "structure": {"cell": {"a": 6.719, "b": 7.09, "c": 7.309, "alpha": 91.03, "beta": 110.51, "gamma": 105.15}, "sites": [["Li", "2i", 0.229, 0.0518, 0.2496], ["Ga", "2i", 0.4048, 0.5998, 0.8199], ["Mo", "2i", 0.1774, 0.5334, 0.2842], ["Mo", "2i", 0.3314, 0.0755, 0.7872], ["O", "2i", 0.0914, 0.9822, 0.8299], ["O", "2i", 0.1146, 0.5518, 0.8465], ["O", "2i", 0.2412, 0.5396, 0.5404], ["O", "2i", 0.2525, 0.0753, 0.5381], ["O", "2i", 0.2807, 0.773, 0.2411], ["O", "2i", 0.3119, 0.3679, 0.2252], ["O", "2i", 0.422, 0.3414, 0.8887], ["O", "2i", 0.4812, 0.8837, 0.8462]], "relaxed_in": "r²SCAN", "starting_structure": "a measured one from the Crystallography Open Database"}, "values": {"electron_mass_mₑ": 7.8, "electron_masses_by_direction_mₑ": {"at 10° from a": 4.3, "at 13° from the normal to the ab plane": 9.5, "at 14° from b": 22}, "electron_density_of_states_mass_mₑ": 9.4, "effective_density_of_conduction_states_at_300_K_per_cm3": 7.2e+20, "conduction_bottom_at": "near k = (0.04, 0.25, 0.08)", "distance_to_the_next_conduction_band_eV": 0.06, "hole_mass_mₑ": 19, "hole_masses_by_direction_mₑ": {"at 10° from the normal to the ab plane": 13, "at 15° from [110]": 21, "at 16° from [1−10]": 37}, "hole_density_of_states_mass_mₑ": 16, "effective_density_of_valence_states_at_300_K_per_cm3": 1.6e+21, "valence_top_at": "near k = (−0.66, 0.41, 0.41)", "distance_to_the_next_valence_band_eV": 0.05}, "ground_state": {"method": "r²SCAN", "program": "dft", "energy_above_hull_meV_per_atom": 0, "magnetic_order": "none"}, "notes_on_the_results": {"on_the_method": {"known_error": "We have no test on bands as narrow as its electrons' and holes', whose masses depend strongly on the functional, and whose real carriers often hop as small polarons."}}, "run_times": {"this_property": ["r²SCAN single point with band energies, 5 runs (24 atoms, 36 k-points): from 7 s (bands at 14 k-points) to 32 s (bands at 320 k-points) on 16 vCPUs (AMD EPYC), summing to 1.7 min.", "r²SCAN single point with band energies (24 atoms, 36 k-points, bands at 2 k-points): 16 s on 4 vCPUs (AMD EPYC).", "BoltzTraP2, band interpolation and Boltzmann transport (24 atoms, 12 bands, 359 irreducible k-points): 11 s on 4 vCPUs (Intel Xeon).", "Together these used 29 vCPU-minutes."]}}